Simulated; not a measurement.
{"formula": "Sr3PbF8", "space_group": "I4/mmm", "property": "lattice thermal conductivity", "of": {"temperature_K": 600}, "method": {"name": "the phonons' Boltzmann equation with three-phonon, four-phonon and isotope scattering, and wave-like tunnelling between branches, on forces from r²SCAN", "program": "The DFT code, phono3py 4.13 and FourPhonon 1.3, with our own scripts for the force constants", "known_error": "In our tests near 300 K, some in PBEsol, crystals that were too anharmonic for this method or had imaginary modes came out at 0.3 to 4 times the measured value."}, "notes": ["The crystal is taken as perfectly ordered, and any mixing of its elements on one kind of site, as in a solid solution, would usually lower the conductivity, and greatly if their masses differ widely.", "An element's sites are numbered in the order in which the structure lists them.", "Wavevectors q are in the reciprocal axes of the conventional cell.", "The vibrations are calculated without spin–orbit coupling, which can shift them with such heavy atoms.", "The remaining notes are on the crystal's structure and ground state.", "Without spin–orbit coupling, the gap in r²SCAN of a halide of Tl or Pb is typically about 10% too narrow.", "With spin–orbit coupling a gap in r²SCAN is usually too narrow, so it needn't be nearer the real one than the gap without."], "caution": "Some of these results are doubtful; see the notes after them.", "values": {"conductivity_W_per_m_K": null}, "structure": {"cell": {"a": 5.824, "c": 11.646}, "sites": [["Sr", "2a", 0, 0, 0], ["Sr", "4d", 0, 0.5, 0.25], ["Pb", "2b", 0, 0, 0.5], ["F", "16m", 0.247, 0.247, 0.1264]], "relaxed_in": "r²SCAN", "starting_structure": "a calculated one, made by putting other elements into a structure from the Materials Project or the Crystallography Open Database and relaxing it with the learned potential PET-OMat"}, "ground_state": {"method": "r²SCAN", "program": "dft", "energy_above_hull_meV_per_atom": 0, "magnetic_order": "none"}, "notes_on_the_results": {"notes": ["The conductivity isn't settled, since in displacements as large as thermal motion's at 600 K the cubic forces are 32.1% of the harmonic ones, and we trust force constants of the lattice at rest only up to 30%. The fitted force constants give no imaginary phonon.", "Its phonons' widths are on average 9.2% of their frequencies, where we trust this perturbation theory only up to 8%. The solution itself came to 1.72 W/(m K), as a mean over directions. That and the figures below may be far off, and count as no values. In our tests, crystals that were too anharmonic mostly came out at 0.4 to 0.9 times their measured conductivities, but CuI at 4 times. The force constants were fitted to the forces in 76 randomly displaced supercells, with Born charges found by perturbation theory with r²SCAN.", "By direction, the solution came to 1.75 W/(m K) in the plane of a and b, and 1.67 along c.", "The heat capacity is 2.46 MJ/(m³ K). In displacements as large as classical thermal motion's, the cubic forces are 32% of the harmonic ones. The strongest bonds set that figure, which says little of a loosely held atom. Over all the modes, most of which carry little heat, the phonons' widths are on average 9.2% of their frequencies. Four-phonon collisions make 17% of the scattering of those that carry the heat.", "Half of the heat is carried by phonons below 42 cm⁻¹, and nine tenths below 199, in a spectrum that reaches 373. Half is carried by free paths of over 14 nm, in modes that hold 0.64% of the heat capacity. Half is carried by phonons that are faster than 2.3 km/s, and half by those that live longer than 5.5 ps. These medians follow whichever modes still carry the heat, so more scattering can raise them.", "By frequency, in steps of 25 cm⁻¹ from zero, the shares of the heat are 18, 40, 13, 3, 6, 4, 2, 3 and 5%, with 5% above 225. By branch, counted from the lowest at each wavevector, the first 6 carry 21, 29, 23, 1, 1 and 2%, and the other 30 together 24%.", "These are the 8 modes with the largest shares of the heat on this mesh of 810 wavevectors, each with its number of equivalent wavevectors, its frequency, speed and lifetime, and their joint share: branch 3 at q = (1/9, 0, 0), ×4, 31 cm⁻¹, 4.7 km/s, 19 ps, 6.7%; branch 2 at q = (1/9, 0, 1/5), ×8, 22 cm⁻¹, 2.5 km/s, 34 ps, 5.4%; branch 3 at q = (1/9, 0, 1/5), ×8, 40 cm⁻¹, 4.4 km/s, 7.1 ps, 3.6%; branch 3 at q = (0, 0, 1/5), ×2, 27 cm⁻¹, 4.7 km/s, 19 ps, 2.9%; branch 1 at q = (1/9, 0, 0), ×4, 15 cm⁻¹, 2.4 km/s, 29 ps, 2.6%; branch 2 at q = (1/9, 1/9, 0), ×4, 23 cm⁻¹, 2.5 km/s, 31 ps, 2.5%; branch 2 at q = (1/9, 1/9, 1/5), ×8, 27 cm⁻¹, 2.4 km/s, 18 ps, 2.4%; branch 2 at q = (1/9, 0, 0), ×4, 16 cm⁻¹, 2.4 km/s, 25 ps, 2.3%. The modes nearest Γ also stand for the longer waves that the mesh misses, so their shares, and those of the lowest frequencies, depend on the mesh. The four-phonon rates are sampled at random, so the lifetime and share of a mode that is scattered mostly that way can be far off.", "It would be 17% higher without four-phonon scattering, the same with one isotope of each element, and the same by relaxation times. Tunnelling between modes gives 27% of it, or 0.47 W/(m K), which is left out of the shares of the heat above. Our own correction for the longest sound waves, which phono3py's mesh samples poorly, gives 11% of the conductivity. In grains of 100 nm, whose walls scatter every phonon, it is 1.46 W/(m K), or 85% as much. That includes 0.47 W/(m K) of tunnelling, which was calculated again with the walls' scattering added to the modes' widths. Of the heat in those grains, tunnelling aside, half is carried below 51 cm⁻¹ and nine tenths below 210, and the lowest three branches carry 65%. With tunnelling, the conductivity within such a grain is 1.48 W/(m K) along a, 1.48 along b and 1.42 along c. Tunnelling isn't calculated again for the mean values without four-phonon scattering and with one isotope of each element, but is held at 0.47 W/(m K).", "By the fitted force constants, the lowest optical mode at Γ is 89 cm⁻¹, moving the atoms mostly along c, with 58% of its kinetic energy on Pb and 33% on Sr (31% on Sr1); and the lowest mode of the waves that double the cell, at the zone-boundary point q = (0, 0, 1), is 58 cm⁻¹, moving the atoms mostly perpendicular to c, with 76% of its kinetic energy on Pb and 15% on Sr (14% on Sr1). A mode can be low because its atoms are heavy, so these shares needn't show which atom is held most loosely.", "At 600 K its phonons are strongly damped. Heat then also shifts their frequencies, which is left out, and can change the value by a third or more.", "A separate calculation of its harmonic spectrum, by frozen waves, found no imaginary mode at its own wavevectors."]}, "run_times": {"this_property": ["Drawing of randomly displaced supercells: 1 s on 4 vCPUs (AMD EPYC).", "r²SCAN single point, 36 runs: from 7 s to 30 s (both of those: 60 atoms, 6 k-points) on 16 vCPUs, summing to 7.8 min.", "r²SCAN single point, 44 runs: from 14 s (36 atoms, 4 k-points) to 44 s (48 atoms, 6 k-points) on 4 vCPUs (Intel Xeon), summing to 20 min.", "r²SCAN DFPT permittivity and Born charges with their ground state (12 atoms, 75 k-points, further k-points of its own for the field's response): 8 s on 16 vCPUs (Intel Xeon).", "phono3py and FourPhonon, phonon Boltzmann transport with three-phonon scattering and randomly sampled four-phonon processes, after a fit of force constants to given forces (12 atoms, 810 three-phonon q-points): 3.8 min on 16 vCPUs (AMD EPYC).", "Together these used 4.5 vCPU-hours."]}}